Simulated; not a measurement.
{"formula": "Cu2HgSnSe2S2", "space_group": "C2", "property": "surface energy and work function", "of": {"face": "(1 1 0)", "terminations": ["half a plane of Hg, with Se at 0.62 Å beneath it as cut", "half a plane of Hg, with S at 0.57 Å beneath it as cut"]}, "method": {"name": "r²SCAN on a slab", "program": "dft", "known_error": "In our r²SCAN tests, work functions were 0.2 eV too low on average and up to 0.7 (37 faces of 16 crystals), and five elements' mean surface energies within 21% of measurement; compounds' are untested."}, "notes": ["The surface stress is rough: in our test on one face of a metal, it went from 0.8 to 1.9 N/m with the mesh and the thickness.", "The cut leaves half of one plane on each side, and a face that ends in a whole plane can have very different values.", "The cut breaks 2.8 Cu–S (2.28 Å), 2.8 Cu–Se (2.45 Å), 2.8 Hg–S (2.59 Å) and 2.8 Hg–Se (2.66 Å) bonds per nm², for the two new faces together.", "The slab's two sides differ, so its energy and stress are their means, and any pair of numbers is in the order of the terminations.", "The slab is bare and stoichiometric. A learned potential (PET-OMat) chose its cut and starting positions, from which r²SCAN relaxed it, with its middle held. A reconstruction may have been missed, and no other thickness was tried.", "The values leave out spin–orbit coupling.", "The remaining notes are on the crystal's structure and ground state.", "r²SCAN puts Cu's and Ag's filled d levels too high, so such a compound's gap is typically 0.6 to 1.1 eV too narrow, and can close."], "caution": "Some of these results are doubtful; see the notes after them.", "structure": {"cell": {"a": 12.547, "b": 5.716, "c": 5.73, "beta": 116.69}, "sites": [["Cu", "4c", 0.2502, 0, 0.2793], ["Hg", "2a", 0, 0.4961, 0], ["Sn", "2b", 0, 0.0124, 0.5], ["Se", "4c", 0.1445, 0.7621, 0.8853], ["S", "4c", 0.1389, 0.2444, 0.3974]], "relaxed_in": "r²SCAN", "starting_structure": "a calculated one from the Open Quantum Materials Database", "slab": {"atoms": 48, "thickness_A": 15.3, "surface_cell": {"a": 6.89, "b": 10.69, "gamma": 101.9}}}, "values": {"mean_surface_energy_J_per_m2": 0.4, "work_function_eV": null, "mean_tensile_surface_stress_averaged_over_directions_N_per_m": -0.1, "outer_atoms_move_out_from_slab_middle_A": [{"Hg": -0.97}, {"Hg": -1.01}]}, "ground_state": {"method": "r²SCAN", "program": "dft", "energy_above_hull_meV_per_atom": 20, "magnetic_order": "none"}, "notes_on_the_results": {"notes": ["The crystal has next to no gap, but the slab has one of 0.26 eV, and its Fermi level is taken at the middle of that. So its levels are unreliable, and aren't given as values.", "Relaxing moves Hg atoms by up to 1.1 Å, so the values are of a face that has rearranged, and may no longer end as it was cut.", "Another cut of this face gives 0.5 J/m², as the mean of its two sides."]}, "run_times": {"this_property": ["The learned potential PET-OMat, first guess at the structure, which DFT may not use (8 atoms): 11 s on 4 vCPUs (AMD EPYC).", "The learned potential PET-OMat, screening and relaxations of candidate slabs, 3 runs (at most 112 atoms): from 48 s (1 face) to 5.0 min (15 faces) on 16 vCPUs (AMD EPYC), summing to 6.8 min.", "r²SCAN relaxation in a fixed cell, 5 runs (cell with vacuum): from 55 s (24 atoms, 49 k-points, 5 steps) to 3.5 min (48 atoms, 24 k-points, 7 steps) on 16 vCPUs (AMD EPYC), summing to 11 min.", "r²SCAN single point, 10 runs: from 50 s (8 atoms, 1,040 k-points) to 2.9 min (48 atoms, 48 k-points, cell with vacuum) on 16 vCPUs, summing to 16 min.", "r²SCAN single point with band energies, 4 runs (cell with vacuum): from 76 s (24 atoms, 100 k-points, bands at 28 k-points) to 4.0 min (48 atoms, 48 k-points, bands at 17 k-points) on 16 vCPUs (AMD EPYC), summing to 12 min.", "Together these used 12 vCPU-hours.", "These runs were for 5 cuts of its faces together."]}}